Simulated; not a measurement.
{"formula": "BiAlO3", "space_group": "Pmc2_1", "property": "electric field gradients and quadrupole couplings", "method": {"name": "r²SCAN", "program": "dft", "known_error": "In our tests on 74 crystals, 83 quadrupole couplings of various elements lay typically 10% from the measured ones, and within 25% four times in five, though small ones can be far off."}, "notes": ["The gradients are for atoms at rest. Vzz is the tensor's principal value of largest size. A coupling is the size of eQVzz/h, for the isotope's tabulated quadrupole moment Q (Stone, IAEA, INDC(NDS)-0833, 2021, and for Bi arXiv:2503.19488). A site's number counts its element's sites in the structure's order. The gradients are calculated with harder PAW data than usual, which can change the gradients at elements other than Bi by about a tenth.", "Spin–orbit coupling is left out, which can move the gradients at and beside Bi. In our tests it moved some heavy elements' by next to nothing, and Bi's in Bi₂Se₃ by over half.", "The remaining notes are on the crystal's structure and ground state.", "With spin–orbit coupling a gap in r²SCAN is usually too narrow, so it needn't be nearer the real one than the gap without."], "caution": "The crystal's structure or ground state is in some doubt; see the notes after the results.", "structure": {"cell": {"a": 3.637, "b": 5.593, "c": 5.75}, "sites": [["Bi", "2a", 0, 0.1952, 0], ["Al", "2b", 0.5, 0.2953, 0.4372], ["O", "2a", 0, 0.2381, 0.3819], ["O", "2b", 0.5, 0.0222, 0.6247], ["O", "2b", 0.5, 0.4635, 0.144]], "relaxed_in": "r²SCAN", "starting_structure": "a calculated one from the Alexandria database"}, "values": {"sites": {"Bi": {"Vzz_1e21_V_per_m2": -35.0, "asymmetry": 0.53, "Vzz_axis": "at 23° to its shortest bond (to O)", "isotope": "209Bi", "quadrupole_coupling_size_MHz": 357, "highest_NQR_line_MHz": 58.2}, "Al": {"Vzz_1e21_V_per_m2": 1.3, "asymmetry": 0.05, "isotope": "27Al", "quadrupole_coupling_size_MHz": 4.61, "highest_NQR_line_MHz": 1.38}, "O1": {"Vzz_1e21_V_per_m2": -3.42, "asymmetry": 0.72, "isotope": "17O", "quadrupole_coupling_size_MHz": 2.12, "highest_NQR_line_MHz": 0.587}, "O2": {"Vzz_1e21_V_per_m2": -3.4, "asymmetry": 0.71, "isotope": "17O", "quadrupole_coupling_size_MHz": 2.11, "highest_NQR_line_MHz": 0.584}, "O3": {"Vzz_1e21_V_per_m2": 2.38, "asymmetry": 0.28, "isotope": "17O", "quadrupole_coupling_size_MHz": 1.47, "highest_NQR_line_MHz": 0.435}}}, "ground_state": {"method": "r²SCAN", "program": "dft", "energy_above_hull_meV_per_atom": 59, "magnetic_order": "none"}, "notes_on_the_results": {"notes": ["By Löwdin's projections, Bi's p orbital along the axis of Vzz holds 0.61 electrons, and the two across it 0.50 each on average. These counts move charge from anions to cations, so they compare only between sites with like neighbours, and to about 0.03 electron. In our tests an imbalance of under 0.2 electron followed the gradient poorly.", "The remaining notes are on the crystal's structure and ground state.", "Another structure of this formula, one built by analogy with a form of BiGaO₃, in space group Pcca, lies 13 meV per atom below the crystal.", "Another structure of this formula, a measured one (COD 4002369) in space group R3c, lies 6 meV per atom below the crystal.", "Without spin–orbit coupling, a wide gap in r²SCAN of an oxide of Bi is typically within about 10% of the measured edge of absorption."]}, "run_times": {"this_property": ["r²SCAN single point with electric field gradients (10 atoms, 320 k-points, 800 eV cutoff): 30 s on 4 vCPUs (AMD EPYC).", "r²SCAN single point (10 atoms, 320 k-points): 19 s on 4 vCPUs (AMD EPYC).", "Together these used 3.3 vCPU-minutes."]}}